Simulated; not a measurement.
{"formula": "Cs2Ag2NpSe4", "space_group": "C2/m", "property": "orbital make-up of the electronic states", "method": {"name": "r²SCAN+rVV10, with Löwdin's projections of the states", "program": "our DFT code", "known_error": "In our tests on 61 crystals, our DFT code and VASP agreed within 0.05 eV on a centre and 1 point on a share nine times in ten, but another choice of orbitals often changes a share by 10 to 60% of itself, and typically moves a centre by 0.1 eV, or by 0.3 for an early metal's d and 0.7 for a metal's p."}, "notes": ["Our DFT code projects the states on free atoms' orbitals, made orthogonal by Löwdin's method, and our own script averages over energy, so counts and shares are approximate.", "A shell's centre is the mean energy of the middle 80% of its filled states, over all its element's atoms, and its marks are the means around their 10% and 90% points. Its count includes its share of the bonds, so a formally empty shell has one too.", "Energies are from the valence-band top, and states are counted down to −12 eV, or −17 for Cs 5p, Np 6d and Se 4p. A shell may have gaps between its marks, so its centre is a mean and needn't be a level. Weight in a distant band can pull a mark far out, and the centre too.", "In reality the 5f states of Np are much changed by spin–orbit coupling and by correlation, which are left out, so their figures are only a rough guide.", "The shares of the highest filled and the lowest empty state are means over any states that are degenerate with them. Those within 0.3 eV can differ, since a flatter band nearby can outweigh that state.", "The rest of the states lies in shells that aren't named, such as most elements' outer s, or in no orbital, as between the atoms. Most metals' empty p shells aren't projected on, so their neighbours' counts and shares take in part of that weight.", "The empty d shell of Cs isn't projected on, so the other atoms' shares take in part of that weight.", "The d shell of Np is wide enough to take in part of the neighbours' states, so its weight in the filled states can be too high.", "These states are calculated without spin–orbit coupling, which would split Cs 5p and Se 4p.", "The remaining notes are on the crystal's structure and ground state.", "A partly filled 5f shell has several states in r²SCAN, and a calculation can end in one that is up to 0.1 eV per atom above the lowest, with another gap and another ranking of the magnetic orders.", "The ground state's moments on neptunium are the spins alone, without the orbital moments that spin–orbit coupling brings. The real moments on neptunium, and their order, may be quite different, or they may vanish.", "r²SCAN puts the filled 5f levels of neptunium too high and the empty ones too low, so the real gap may be much wider than r²SCAN's.", "r²SCAN+rVV10 can choose the wrong magnetic order, or give one to a crystal that really has none."], "structure": {"cell": {"a": 15.562, "b": 4.276, "c": 8.418, "beta": 108.74}, "sites": [["Cs", "4i", 0.1357, 0, 0.5681], ["Ag", "4i", 0.318, 0, 0.0189], ["Np", "2a", 0, 0, 0], ["Se", "4i", 0.1885, 0, 0.1784], ["Se", "4i", 0.487, 0, 0.223]], "relaxed_in": "r²SCAN+rVV10", "starting_structure": "a calculated one from the Alexandria database"}, "values": {"filled_shells": {"Cs 5p": {"electrons_per_atom": 6.0, "centre_eV": -8.69, "lower_mark_eV": -9.0, "upper_mark_eV": -8.4}, "Ag 4d": {"electrons_per_atom": 9.8, "centre_eV": -3.74, "lower_mark_eV": -4.6, "upper_mark_eV": -1.8}, "Np 6d": {"electrons_per_atom": 2.3, "centre_eV": null, "lower_mark_eV": null, "upper_mark_eV": -1.5}, "Np 5f": {"electrons_per_atom": 4.0, "centre_eV": -1.06, "lower_mark_eV": -1.9, "upper_mark_eV": -0.6}, "Se 4p": {"electrons_per_atom": 4.8, "centre_eV": -2.24, "lower_mark_eV": -4.3, "upper_mark_eV": -0.7}}, "shares_within_0.3_eV_of_the_valence_band_top_percent": {"Se 4p": 64, "Ag 4d": 21, "Np 5f": 10, "Np 6d": 3, "the rest": 2}, "shares_within_0.3_eV_of_the_conduction_band_bottom_percent": {"Np 5f": 78, "Se 4p": 15, "Np 6d": 2, "Ag 4d": 2, "the rest": 3}, "shares_of_the_highest_filled_state_percent": {"Se 4p": 63, "Ag 4d": 18, "Np 5f": 17, "the rest": 2}, "shares_of_the_lowest_empty_state_percent": {"Np 5f": 79, "Se 4p": 14, "Ag 4d": 1, "the rest": 6}}, "ground_state": {"method": "r²SCAN+rVV10", "program": "our DFT code", "energy_above_hull_meV_per_atom": 0, "magnetic_order": "antiferromagnetic"}, "notes_on_the_results": {"notes": ["Part of Np 6d lies far down, among the s bands, which pull its lower mark down to −12.5 eV, and can pull its centre too, which comes out at −3.94 eV, so neither is given as a value.", "The highest energy at which Cs 5p holds most of the states is −8.34 eV, and the next band begins 3.45 eV above that."]}, "run_times": {"this_property": ["Our DFT code, r²SCAN+rVV10 single point with density of states, with its SCF unconverged (18 atoms, 4×4×4 k-mesh, 392-point k-mesh for the density of states, spin-polarised): 12 min on 16 vCPUs (Intel Xeon).", "Our DFT code, r²SCAN+rVV10 single point with density of states (18 atoms, 4×4×4 k-mesh, 392-point k-mesh for the density of states, spin-polarised): 8.8 min on 32 vCPUs (Intel Xeon).", "Together these used 7.9 vCPU-hours."]}}